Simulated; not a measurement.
{"formula": "Cu2CdSiTe2Se2", "space_group": "Fmm2", "property": "point defect", "of": {"defect": "Gd on Cd's site"}, "method": {"name": "HSE06 supercell at one k-point, with the atoms held where r²SCAN+rVV10 left them after a search in PBEsol, and corrected for its size, with the 4f electrons of Gd held in the core, as many as Gd³⁺ has", "program": "VASP 6.6.1, with our DFT code for the band gap and the permittivities, and pydefect 0.10.1 for the correction", "known_error": "This sort of defect wasn't checked systematically, but donors' levels deeper than 0.1 eV were 0.3 eV from measured ones on average, and anion vacancies' 0.5 eV; any level at which the 4f shell of Gd gains or loses an electron is missing, and so is any charge that needs one."}, "notes": ["Charges from +1 to −1 were calculated, in a supercell of 48 atoms whose images lie 11.0 Å apart. There, at one mean-value k-point, away from Γ, VASP relaxed nine defect structures with PBEsol, and then, with r²SCAN+rVV10, the best at each charge that the defect held. A relaxation stops, often at its first step in the second functional, once it is predicted to gain under 4 meV more in the first or 8 meV in the second, and that gain is counted. One that runs out of steps may have up to 50 meV left. The size correction (after Kumagai and Oba) uses a static permittivity of 11.5 to 12.5 by axis.", "The 4f electrons of Gd are held in the core, so any band edge, level or trapping that they would bring is left out.", "Only the nearest neighbours are listed, so longer bonds may be left out.", "A shallow level's depth isn't the hybrid's own, since the model takes its mass and permittivity from the study in r²SCAN.", "The remaining notes are on the crystal's structure and ground state.", "r²SCAN+rVV10 puts Cu's and Ag's filled d levels too high, so such a compound's gap is typically 0.6 to 1.1 eV too narrow, and can close."], "values": {"host_band_gap_eV": 1.18, "stable_charges": [1, 0], "transition_levels": [{"charges": "+1/0", "above_valence_band_eV": 1.17, "below_conduction_band_eV": 0.01, "kind": "shallow donor"}]}, "structure": {"cell": {"a": 8.347, "b": 8.419, "c": 11.27}, "sites": [["Cu", "8b", 0.25, 0.25, 0], ["Cd", "4a", 0, 0, 0.2271], ["Si", "4a", 0, 0, 0.7296], ["Te", "8c", 0, 0.2308, 0.8715], ["Se", "8d", 0.2215, 0, 0.6047]], "relaxed_in": "r²SCAN+rVV10", "starting_structure": "a calculated one from the Open Quantum Materials Database"}, "ground_state": {"method": "r²SCAN+rVV10", "program": "our DFT code", "energy_above_hull_meV_per_atom": 32, "magnetic_order": "none"}, "notes_on_the_results": {"notes": ["VASP then ran HSE06 on three of the defect's structures and on the perfect cell, with the atoms held. Those are the states that were stable in r²SCAN or might become so, and the hybrid hasn't tested any other charge. The valence-band top is the perfect cell's highest level, moved by r²SCAN's step from its k-point to the true top, and the gap of 1.2 eV is HSE06's by our DFT code. These values leave out spin–orbit coupling, which narrows the ground state's gap by 0.09 eV.", "As the Fermi level rises through the gap, the defect's charge goes from +1 to 0. (+1/0) is shallow: no deeper state of its electron was found, and a hydrogen-like model with a calculated band mass of 0.13 free-electron masses binds it by roughly 0.012 eV. No negative state was found to be stable in the gap (though the crossing (+1/−1) lies only 0.26 eV inside the conduction band).", "Counting from the valence-band top, the study from r²SCAN+rVV10's energies, in the same gap, has (+1/0) shallow, about 0.012 eV from the conduction-band bottom by a hydrogen-like model.", "At a charge of +1, it has 2 Se at 2.75 Å, 4 Te at 3.13 to 3.44 Å and 4 Cu at 3.29 Å, where Cd had 2 Se at 2.70 Å and 2 Te at 2.79 Å, and lies 1.1 Å off the site."]}, "run_times": {"this_property": ["Our DFT code, r²SCAN single point, 2 runs (8 atoms): 12 s (4×4×4 k-mesh) and 23 s (200 k-points) on 4 vCPUs (AMD EPYC).", "Our DFT code, r²SCAN single point with band energies, 4 runs (8 atoms): from 16 s (5×5×5 k-mesh, bands at 4 k-points) to 46 s (128 k-points, bands at 110 k-points) on 4 vCPUs (AMD EPYC), summing to 99 s.", "Our DFT code, HSE06 single point with band energies (8 atoms, 75 k-points, bands at 1 k-point): 63 s on 16 vCPUs (AMD EPYC).", "Our DFT code, r²SCAN DFPT Γ-point phonons, permittivity and Born charges with their ground state (8 atoms, 200 k-points, further k-points of its own for the field's response): 97 s on 16 vCPUs (AMD EPYC).", "pydefect, finite-size charge corrections, 10 runs: 2 to 3 s each on 4 vCPUs (AMD EPYC), summing to 21 s.", "Its runs, timed or not, include those on the perfect crystal, and the semilocal search for the defect's structures."]}}